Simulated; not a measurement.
{"step": "Rh(hfac)(CO)2* → Rh(CF3C(O)CC(CF3)O)(CO)2* + H*", "covered_by": "CO*, 9 in the cell, or 5.7 a nm²", "abbreviations": {"hfac": "hexafluoroacetylacetonate, C5HO2F6"}, "face": "Rh(111)", "about": "Part of a network of reactions for the thermal atomic layer deposition of Rh on itself. The slab was cut from the crystal at rev-vdW-DF2's lattice (a = 3.811 Å), and is 6.6 Å thick, with its lowest 50% of atoms held. In rev-vdW-DF2's tests of this slab with Cl, CO and an adatom, a finer k-mesh than the energies' moved an energy of adsorption by up to 0.01 eV (0.6%), a wider cell (where the site was the same) by 0.04 eV (2.1%), and more held layers by 0.06 eV (3.0%), where the percentages are of those energies' mean size. The clean slab has no moment in rev-vdW-DF2, but r²SCAN+rVV10 has a magnetic state that is 3 meV an atom lower, which isn't used.", "method": "Plane-wave PAW DFT in our DFT code. rev-vdW-DF2 made the structures and vibrations, from starts that learned potentials proposed, and r²SCAN+rVV10, optB88-vdW and RPBE are single points on those structures. optB88-vdW is close kin to rev-vdW-DF2, so their agreement shows little. RPBE has no dispersion, so it binds large fragments too weakly, to the slab and to each other. A star marks what is adsorbed. Energies are electronic, with no zero-point energy unless they say so. PET-MAD ran with D3 dispersion. The slab is Rh100, with its lowest 50 atoms held, in a cell of 1.57 nm² by 25 Å, with a dipole correction. Its k-mesh is 2×2 shifted for structures and 3×3 for energies, which are extrapolated from a Gaussian smearing of 0.2 eV. Each energy had a search for lower electronic states. rev-vdW-DF2's also tested for a magnet, and the other methods have spin only where it found one. In a bond or a structure the slab's atoms are marked (s) and the layer's (l), and z is from the slab's highest atom under the layer alone. Atoms count as bonded within 1.22 times the sum of their covalent radii plus 0.1 Å, and hollows of different stacking aren't told apart. Wavenumbers are with the slab held still, so by the reduced mass the stretch of a bond to one of its atoms is too low, by up to about half where that atom is much the lighter. The layer is held still too, so the stretch of a heavy atom's bond to one of its light atoms can be several times too low. The layer's copies are spectators, and whatever the equation names is added to them. Every structure has that same count, which stay whole on the slab but are arranged anew, and its energy is taken against the layer alone, as its own search arranged it, which needn't be the lowest way. What is added can squeeze the spectators into the rest of a small cell, which can cost more than on a wide face at this coverage. Only a metal atom that is added, bare or in a complex, may bond to spectators, and not if one of its ligands is their like. Any other bond to one counts as another species, and so as another step. Whether such a layer would form, or last at a process's temperature, isn't tested here. Each reactant and product is at its lowest found, in a cell of its own with the whole layer. But Rh(hfac)(CO)2* was sought by landing the free molecule, so a lower form may lie behind a barrier. A path may pass through such a form, and the values still count from the given one.", "the_layer_alone_in_rev-vdW-DF2": {"copies_by_their_bonds": {"C to 3 Rh": 9}}, "search": "The learned potential PET-MAD began 18 scans and 40 guesses with the bonds half made, tried tops in 64 further arrangements of the spectators, and refined the lowest. DFT tried 3 of its lowest paths, and a lower one may exist. Moves between sites, of the spectators too, are taken to be faster than the step.", "known_errors": ["Against 15 barriers of small molecules on Ru, Rh, Ir and NiAl, derived from measurements (three are those of functionals that match molecular beams, one of them RPBE), the mean absolute error was 0.41 eV (46% of the mean size) in rev-vdW-DF2, 0.50 (55%) in r²SCAN+rVV10, 0.35 (39%) in optB88-vdW and 0.16 (18%) in RPBE. On average rev-vdW-DF2 put the 7 from the gas 0.56 eV (77%) too low, the 5 splittings on the surface 0.29 eV (31%) too low and the 3 recombinations 0.28 eV (22%) too high. In rev-vdW-DF2, 29 differences between them of over 0.2 eV (0.87 on average) were 58% off, and 86% had the right sign. So rev-vdW-DF2 missed our pass mark (0.2 eV and 25%, with differences under 50% off and 85% right in sign). RPBE met it. Trends between faces are barely tested. No measured case had a halogen, a precursor or a large ligand, or was on Mo or a silicide.", "In all 26 whole reactions that were checked against tabulated enthalpies (of metal halides, carbonyls and RuO₄), all four methods put the way from the gaseous precursor to the film too far uphill, by a mean 1.6 to 1.9 eV a molecule (47% to 57% of the mean size). Their spread doesn't show this error, and how it's shared among the steps is unknown.", "That check is of clean faces. Among spectators only two values were checked, water's binding among O on Ru and CO's barrier to burning among O on Rh (with 0.44 of a layer, against the measured 0.5), and the mean absolute error was 0.18 eV (20% of the mean size) in rev-vdW-DF2, 0.33 (37%) in r²SCAN+rVV10, 0.18 (21%) in optB88-vdW and 0.27 (30%) in RPBE. These are too few for a pass.", "A lower arrangement may exist. A fragment that is no step's reactant has seldom had such a start.", "Of 161 random states and tops on covered faces, a search twice as long from another seed found one lower by over 0.1 eV for 29 (18%), by 1.12 eV at most, and only a higher one for 25. It found one for 1 of the 2 that had none.", "In 14 random cases with no spin in the narrower cells, VASP's r²SCAN+rVV10 gave the saddles' heights over their two ends within 0.008 eV of this program's on average (1.0% of their mean size), and 0.04 eV at worst."], "outcome": "The top is a saddle that was converged on DFT's forces, with a negative curvature along its mode. DFT relaxations from its two sides gave the structures before and after it. Those could stop at 0.05 eV/Å, so either may be a shelf and no true minimum.", "top_above_the_reactants_eV": {"covered": {"rev-vdW-DF2": 1.36, "r²SCAN+rVV10": 1.49, "optB88-vdW": 1.45, "RPBE": 1.07, "range": "0.42 eV, 31% of their mean size (0.13 eV without RPBE)"}, "clean": {"rev-vdW-DF2": 1.36, "r²SCAN+rVV10": 1.48, "optB88-vdW": 1.49, "RPBE": 1.28}}, "top_above_the_free_molecule_eV": {"covered": {"rev-vdW-DF2": -1.1, "r²SCAN+rVV10": -2.02, "optB88-vdW": -1.24, "RPBE": 2.6, "range": "4.62 eV, 266% of their mean size (0.92 eV without RPBE)", "signs": "differ, but only by RPBE's"}, "clean": {"rev-vdW-DF2": -2.02, "r²SCAN+rVV10": -2.78, "optB88-vdW": -1.92, "RPBE": 0.88}}, "rise_of_the_top_from_the_clean_face_eV": {"rev-vdW-DF2": 0.91, "r²SCAN+rVV10": 0.75, "optB88-vdW": 0.68, "RPBE": 1.72, "range": "1.04 eV, 102% of their mean size (0.23 eV without RPBE)", "signs": "agree"}, "entrance": "PET-MAD pressed the molecule through the layer onto the slab and lifted it off in several ways, and DFT relaxed only the highest point of the lowest one or two, with the height of its centre held and springs that keep its bonds from stretching far, which can raise it. A point whose layer then moved by over 0.8 Å is passed over, so the easiest way in may be lower. It lay 3.2 Å from the slab, and at -0.29 eV against the free molecule in rev-vdW-DF2. So no clear barrier over the gas was seen, but the potential may hide one further in. The layer moved by up to 0.6 Å in that relaxation, so a point further in may lie higher.", "rates": {"about": "By transition-state theory, at kT/h over the highest in free energy of the top and the two sides, with no tunnelling, diffusion or count of equivalent paths. Where two fragments meet, a constant is per site, and is to be multiplied by both coverages. The adsorbate's atoms vibrate harmonically on a rigid slab, with imaginary modes and those under 50 cm⁻¹ raised to that, which understates the entropy of what is loosely bound. They leave out the layer's own vibrations and the entropy of its arrangements. The products apart have no energy here, so no rise to them is counted.", "°C": [200, 300, 400], "forward": {"rev-vdW-DF2_zero_point_change_to_the_top_eV": -0.17, "rev-vdW-DF2_prefactor_over_the_top_at_300_°C_per_s": "2.0e+13", "log10_rate_constant_per_s": {"rev-vdW-DF2": [0.5, 2.9, 4.5], "r²SCAN+rVV10": [-0.8, 1.7, 3.5], "optB88-vdW": [-0.4, 2.1, 3.8], "RPBE": [3.6, 5.4, 6.6], "range": [4.4, 3.7, 3.1], "range_without_RPBE": [1.3, 1.2, 1.0]}}, "from_the_gas": {"about": "Of an ideal gas that is trapped at every collision, and then either leaves or takes this step, on 15 sites a nm². It assumes a free way to where the path begins, which may be a ready hole in the layer, so the real chance may be orders of magnitude lower.", "collisions_per_site_and_s_at_10_Pa": [4200.0, 3800.0, 3500.0], "log10_chance_per_collision_if_the_way_in_is_free": {"rev-vdW-DF2": [0.0, 0.0, 0.0], "r²SCAN+rVV10": [0.0, 0.0, 0.0], "optB88-vdW": [0.0, 0.0, 0.0], "RPBE": [-33.1, -28.5, -25.2], "range": [33.1, 28.5, 25.2], "range_without_RPBE": [0.0, 0.0, 0.0]}}}, "in_rev-vdW-DF2": {"apart": {"Rh(hfac)(CO)2*": "Rh to 3 Rh; C to 1 Rh (×4); C to 2 Rh", "H*": "H to 3 Rh"}, "along_the_path": {"before": {"eV_against_the_top_on_the_structures_mesh": -1.09, "parting_C8–H9_Å": 1.09, "bonded": "Rh to 3 Rh; C to 1 Rh (×4); O to 1 Rh"}, "top": {"eV_against_the_top_on_the_structures_mesh": 0.0, "parting_C8–H9_Å": 1.6, "bonded": "Rh to 3 Rh; C to 1 Rh (×3); C to 2 Rh; H to 1 Rh"}, "after": {"eV_against_the_top_on_the_structures_mesh": -0.53, "parting_C8–H9_Å": 2.79, "bonded": "Rh to 3 Rh; C to 1 Rh (×3); C to 2 Rh; H to 3 Rh"}}, "at_the_top": {"bonds_to_the_slab_Å": {"Rh1–Rh(s)": [2.63, 2.67, 2.68], "C2–Rh(s)": [2.01], "C4–Rh(s)": [2.0], "C7–Rh(s)": [2.19], "C8–Rh(s)": [2.04, 2.18], "H9–Rh(s)": [1.61]}, "own_bonds_Å": {"Rh1–C2": 2.01, "C2–O3": 1.17, "Rh1–C4": 2.01, "C4–O5": 1.18, "Rh1–O6": 2.05, "O6–C7": 1.32, "C7–C8": 1.54, "C8–C10": 1.48, "Rh1–O11": 2.13, "C10–O11": 1.25, "C10–C12": 1.55, "C12–F13": 1.35, "C12–F14": 1.35, "C12–F15": 1.34, "C7–C16": 1.55, "C16–F17": 1.34, "C16–F18": 1.37, "C16–F19": 1.35}, "bader_charge_e": -0.57, "bader_charges_e": {"Rh1": 0.67, "C2": 0.85, "O3": -1.05, "C4": 0.81, "O5": -1.04, "O6": -0.98, "C7": 0.62, "C8": -0.21, "C10": 0.87, "O11": -1.02, "C12": 1.82, "F13": -0.62, "F14": -0.62, "F15": -0.6, "C16": 1.76, "F17": -0.62, "F18": -0.64, "F19": -0.61}, "work_function_eV": {"the_layer_alone": 6.86, "with_it": 6.57}, "wavenumbers_cm-1": "826i 47 65 71 75 78 81 86 88 115 122 136 147 161 191 195 202 215 225 251 262 290 340 350 361 375 389 400 440 469 475 479 491 505 509 541 574 580 602 645 689 726 751 854 946 1046 1055 1091 1118 1139 1172 1176 1221 1483 1772 1832 1943", "to_the_nearest_spectators_Å": ["F17–O(l) 2.79", "F13–O(l) 2.81", "F13–O(l) 2.81"], "structure_Å": "Rh1 0.00 0.00 2.09; C2 -1.53 1.29 1.96; O3 -2.15 1.94 2.72; C4 -0.95 -1.73 1.74; O5 -1.40 -2.48 2.54; O6 1.59 -1.17 2.64; C7 2.72 -0.79 2.07; C8 2.80 0.66 1.60; H9 4.36 1.02 1.54; C10 2.32 1.56 2.67; O11 1.15 1.49 3.09; C12 3.23 2.50 3.50; F13 2.99 3.78 3.15; F14 4.54 2.24 3.31; F15 2.96 2.35 4.81; C16 3.88 -1.27 2.98; F17 3.79 -2.58 3.24; F18 5.13 -1.03 2.47; F19 3.82 -0.60 4.15; Rh(s) -0.11 -1.52 -0.06; Rh(s) -1.40 0.92 -0.01; Rh(s) 1.37 0.84 -0.04; Rh(s) 2.70 -1.49 0.00; Rh(s) 4.01 0.89 -0.03; O(l) 4.11 -5.26 2.55; O(l) 2.70 6.50 2.55; O(l) 5.52 4.81 2.54"}}, "notes": ["In RPBE the reactant lies above the free molecule at this structure, so barriers and rates from that state mean little there."], "run_times": ["a search for a fragment's layers with the learned potential PET-MAD (162 atoms): 3,281 s on 16 vCPUs (AMD EPYC).", "anneals by molecular dynamics, and relaxations with a learned potential, and not DFT (118 atoms): 119 s on one shared H100.", "relaxations with a learned potential, and not DFT (118 atoms): 2 s on one shared H100.", "rev-vdW-DF2 relaxation of a slab in our DFT code, 4 runs (118 atoms): 148 to 1,410 s each on 16 vCPUs (AMD EPYC, Intel Xeon).", "rev-vdW-DF2 single point on a slab in our DFT code, with a search for lower electronic states, 3 runs (118 to 137 atoms): 72 to 1,571 s each on 16 vCPUs (AMD EPYC, Intel Xeon).", "a search for a fragment's poses with the learned potential PET-MAD (119 atoms): 3,265 s on 16 vCPUs (Intel Xeon).", "a search for a step's saddles with the learned potential PET-MAD, 2 runs (119 to 137 atoms): 797 to 1,360 s each on 16 vCPUs (AMD EPYC).", "a search for a fragment's poses among spectators with the learned potential PET-MAD (137 atoms): 2,190 s on 16 vCPUs (Intel Xeon).", "rev-vdW-DF2 search for a saddle and its ends in our DFT code, with the learned potential PET-MAD choosing the steps (137 atoms): 2,077 s on 16 vCPUs (AMD EPYC).", "r²SCAN+rVV10 single point on a slab in our DFT code, with a search for lower electronic states, 2 runs (118 to 137 atoms): 390 to 504 s each on 16 vCPUs (AMD EPYC).", "optB88-vdW single point on a slab in our DFT code, with a search for lower electronic states, 2 runs (118 to 137 atoms): 162 to 284 s each on 16 vCPUs (AMD EPYC, Intel Xeon).", "RPBE single point on a slab in our DFT code, with a search for lower electronic states, 2 runs (118 to 137 atoms): 99 to 136 s each on 16 vCPUs (AMD EPYC).", "rev-vdW-DF2 force constants of an adsorbate by finite differences in our DFT code, 4 runs (137 atoms): 883 to 1,519 s each on 16 vCPUs (AMD EPYC)."]}